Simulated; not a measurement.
{"formula": "KCuF3", "space_group": "I4/mcm", "property": "relaxed structure and ground state", "method": {"name": "AM05", "program": "VASP 6.6.1", "in_general": "The crystal is relaxed with density functional theory in VASP, a plane-wave PAW code, using AM05, a GGA functional, with spin. DFT starts from a learned potential's guess (PET-MAD or PET-OMat) where that lies near the starting structure, and from the starting structure too where the guess goes far. A few collinear magnetic orders are tried wherever a moment survives, and the relaxation keeps the starting symmetry unless such an order lowers it. All this is at 0 K, for perfectly ordered crystals, without zero-point energy, spin–orbit coupling, a Hubbard U or long-range dispersion forces. VASP gives the energies, forces and stresses, and our own optimiser moves the atoms and the cell, with the stress corrected for the finite cutoff.", "caveats": ["The ground state's runs didn't search the filling of the open d or f shell, so a state of lower energy, perhaps with a gap, may have been missed."]}, "values": {"volume_Å3_per_atom": 13.51, "density_g_per_cm3": 3.92, "band_gap_eV": 0.07, "least_direct_gap_eV": 0.12, "magnetic_order": "antiferromagnetic", "net_spin_moment_μB_per_formula_unit": 0.0, "largest_atomic_spin_moment_μB": 0.53}, "structure": {"cell": {"a": 5.87, "c": 7.84}, "sites": [["K", "4a", 0, 0, 0.25], ["Cu", "4d", 0, 0.5, 0], ["F", "4b", 0, 0.5, 0.25], ["F", "8h", 0.2288, 0.7288, 0]], "relaxed_in": "AM05", "starting_structure": "a measured one from the Crystallography Open Database", "before_relaxation": {"space_group": "I4/mcm", "cell": {"a": 5.86, "c": 7.853}, "sites": [["K", "4a", 0, 0, 0.25], ["Cu", "4d", 0, 0.5, 0], ["F", "4b", 0, 0.5, 0.25], ["F", "8h", 0.223, 0.723, 0]]}}, "measured": ["Measured at an unlisted temperature: a = 5.860 Å and c = 7.853 Å (Physics and Chemistry of Minerals 23, 141, 1996; COD 9006349). The relaxed volume is 0.2% larger. In the measured cell, the relaxed fractional coordinates put every atom within 0.05 Å of its measured place."], "notes_on_the_results": {"notes": ["Relaxed KCuF₃: space group I4/mcm, 10 atoms in the primitive cell, 13.51 Å³ per atom, 3.92 g/cm³", "Neighbours: K has 12 F (8 at 2.86 and 4 at 2.93 Å) [KF₁₂ cuboctahedron]. Cu has 6 F (2 at 1.90, 2 at 1.96 and 2 at 2.25 Å) [CuF₆ octahedron, uneven bonds]. F1 has 2 Cu at 1.96 Å (180° apart) and 4 K at 2.93 Å. F2 has 2 Cu at 1.90 and 2.25 Å (180° apart) and 4 K at 2.86 Å. The shortest K–Cu distance is 3.53 Å, K–K 3.92 Å and Cu–Cu 3.92 Å.", "Elemental F couldn't be calculated in AM05, so there is no formation energy.", "Magnetism: antiferromagnetic, with no net moment. Spins are opposed in all of the Cu–Cu pairs at 3.92 Å and in none at 4.15 Å. The spins form alternating (001) layers, 3.9 Å apart. The pairs that F bridges at over 140° are Cu–F–Cu at 3.92 Å (180°), all opposed; and Cu–F–Cu at 4.15 Å (180°), all parallel. The moments within atomic spheres, whose radii are about 0.4 of each atom's shortest bond and so grow with it, are Cu ±0.53, F2 ±0.06 μB.", "This is the lowest state found from 15 collinear starts. On one structure close to the final one, rougher runs with fewer k-points give the states these energies in meV per Cu, by the share of Cu–Cu pairs that are opposed: this order (all at 3.92 Å and none at 4.15 Å), −24; all at 3.92 Å and half at 4.15 Å (0.4 μB on Cu), −7.5; no moments, 0; all at 3.92 Å and all at 4.15 Å (0.3 μB on Cu), +1.7. With each relaxed and with the full k-points, this state lies 8.6 meV per Cu below the state without moments.", "Band gap (AM05): 0.07 eV, indirect. The least direct gap is 0.12 eV. That is in the zone of the magnetic cell, which is twice as large as the crystal's primitive cell and folds its bands."]}, "run_times": {"this_calculation": ["VASP, AM05 single point, 9 runs (10 atoms, light settings): from 20 s (5×5×5 k-mesh) to 11 min (5×5×5 k-mesh, spin-polarised) on 16 vCPUs (AMD EPYC), summing to 42 min.", "VASP, AM05 single point, 10 runs (20 atoms, spin-polarised): from 70 s to 45 min (both of those: 64 k-points, light settings) on 32 vCPUs (AMD EPYC), summing to 1.9 h.", "The learned potential PET-OMat, finite-difference Hessian to precondition DFT's relaxation, 6 runs: from 8 s to 12 s (both of those: 10 atoms) on 4 vCPUs (AMD EPYC), summing to 62 s.", "VASP, AM05 relaxation, 5 runs (10 atoms): from 92 s (144 k-points, 3 steps) to 2.6 min (144 k-points, 4 steps) on 16 vCPUs, summing to 11 min.", "VASP, AM05 relaxation (20 atoms, 72 k-points, spin-polarised, 7 steps): 9.1 min on 32 vCPUs (AMD EPYC).", "VASP, AM05 single point with band energies (20 atoms, 192 k-points, bands at 88 k-points, spin-polarised): 9.2 min on 32 vCPUs (AMD EPYC).", "Together these used 84 vCPU-hours."]}}